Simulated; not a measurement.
{"formula": "C12H11N3O5", "space_group": "P2_1", "property": "orbital make-up of the electronic states", "method": {"name": "r²SCAN+rVV10, with Löwdin's projections of the states", "program": "our DFT code", "known_error": "In our tests on 61 crystals, our DFT code and VASP agreed within 0.05 eV on a centre and 1 point on a share nine times in ten, but another choice of orbitals often changes a share by 10 to 60% of itself, and typically moves a centre by 0.1 eV, or by 0.3 for an early metal's d and 0.7 for a metal's p."}, "notes": ["Our DFT code projects the states on free atoms' orbitals, made orthogonal by Löwdin's method, and our own script averages over energy, so counts and shares are approximate.", "A shell's centre is the mean energy of the middle 80% of its filled states, over all its element's atoms, and its marks are the means around their 10% and 90% points. Its count includes its share of the bonds, so a formally empty shell has one too.", "Energies are from the valence-band top, and states are counted down to −12 eV. A shell may have gaps between its marks, so its centre is a mean and needn't be a level. Weight in a distant band can pull a mark far out, and the centre too.", "The shares of the highest filled and the lowest empty state are means over any states that are degenerate with them. Those within 0.3 eV can differ, since a flatter band nearby can outweigh that state.", "The rest of the states lies in shells that aren't named, such as most elements' outer s, or in no orbital, as between the atoms.", "The remaining notes are on the crystal's structure and ground state.", "In a crystal of molecules, the gap in r²SCAN+rVV10 was typically 35 to 45% narrower than by G₀W₀ in our tests."], "caution": "Some of these results are doubtful; see the notes after them.", "structure": {"cell": {"a": 10.89, "b": 4.506, "c": 11.806, "beta": 97.84}, "sites": [["C", "2a", 0.0607, 0, 0.2697], ["C", "2a", 0.1283, 0.3228, 0.4384], ["C", "2a", 0.14, 0.9056, 0.9116], ["C", "2a", 0.1472, 0.2199, 0.3316], ["C", "2a", 0.2095, 0.5233, 0.499], ["C", "2a", 0.2143, 0.6911, 0.9667], ["C", "2a", 0.25, 0.3201, 0.2802], ["C", "2a", 0.2589, 0.9184, 0.7609], ["C", "2a", 0.3101, 0.6258, 0.451], ["C", "2a", 0.3156, 0.5801, 0.9162], ["C", "2a", 0.3295, 0.5303, 0.3422], ["C", "2a", 0.3362, 0.7014, 0.8099], ["H", "2a", 0.0485, 0.2429, 0.4751], ["H", "2a", 0.0605, 0.997, 0.9453], ["H", "2a", 0.1048, 0.1823, 0.7672], ["H", "2a", 0.1952, 0.6058, 0.0481], ["H", "2a", 0.1917, 0.5972, 0.5822], ["H", "2a", 0.1933, 0.0537, 0.1624], ["H", "2a", 0.2715, 1.0251, 0.681], ["H", "2a", 0.3746, 0.7849, 0.4945], ["H", "2a", 0.373, 0.2885, 0.044], ["H", "2a", 0.4118, 0.6217, 0.7673], ["H", "2a", 0.4535, 0.2704, 0.9253], ["O", "2a", 0.0328, 0.421, 0.6874], ["O", "2a", 0.0874, 0.9031, 0.1738], ["O", "2a", 0.2695, 0.2095, 0.1808], ["O", "2a", 0.4329, 0.6432, 0.1906], ["O", "2a", 0.4841, 0.2769, 0.6397], ["N", "2a", 0.1625, 0.016, 0.8106], ["N", "2a", 0.3898, 0.3691, 0.9676], ["N", "2a", 0.4323, 0.656, 0.2951]], "relaxed_in": "r²SCAN+rVV10", "starting_structure": "a measured one from the Crystallography Open Database"}, "values": {"filled_shells": {"C 2p": {"electrons_per_atom": 2.6, "centre_eV": -5.02, "lower_mark_eV": -9.7, "upper_mark_eV": -1.0}, "H 1s": {"electrons_per_atom": 0.6, "centre_eV": -6.41, "lower_mark_eV": -10.2, "upper_mark_eV": -3.6}, "O 2p": {"electrons_per_atom": 4.6, "centre_eV": -3.53, "lower_mark_eV": -8.2, "upper_mark_eV": -0.8}, "N 2p": {"electrons_per_atom": 3.2, "centre_eV": -6.32, "lower_mark_eV": -10.1, "upper_mark_eV": -1.1}}, "shares_within_0.3_eV_of_the_valence_band_top_percent": {"C 2p": 58, "O 2p": 22, "N 2p": 19, "the rest": 1}, "shares_within_0.3_eV_of_the_conduction_band_bottom_percent": {"O 2p": 42, "C 2p": 28, "N 2p": 27, "the rest": 3}, "shares_of_the_highest_filled_state_percent": {"C 2p": 47, "N 2p": 45, "O 2p": 7, "the rest": 1}, "shares_of_the_lowest_empty_state_percent": {"O 2p": 41, "C 2p": 30, "N 2p": 25, "the rest": 3}}, "ground_state": {"method": "r²SCAN+rVV10", "program": "our DFT code", "energy_above_hull_meV_per_atom": 290, "magnetic_order": "none"}, "notes_on_the_results": {"notes": ["What a shell has below the lowest energy that is counted, as in the 2s bands of N, O and F, is left out, so its count can be short. That limit may run through a band here, so the marks and centres of H 1s and N 2p may depend on it."]}, "run_times": {"this_property": ["Our DFT code, r²SCAN+rVV10 single point with density of states (62 atoms, 54 k-points, 360-point k-mesh for the density of states): 5.1 min on 16 vCPUs (Intel Xeon)."]}}